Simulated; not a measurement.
{"formula": "Sc4CoTe", "space_group": "P2_1/m", "property": "orbital make-up of the electronic states", "method": {"name": "r²SCAN, with Löwdin's projections of the states", "program": "our DFT code", "known_error": "In our tests on 61 crystals, our DFT code and VASP agreed within 0.05 eV on a centre and 1 point on a share nine times in ten, but another choice of orbitals often changes a share by 10 to 60% of itself, and typically moves a centre by 0.1 eV, or by 0.3 for an early metal's d and 0.7 for a metal's p."}, "notes": ["Our DFT code projects the states on free atoms' orbitals, made orthogonal by Löwdin's method, and our own script averages over energy, so counts and shares are approximate.", "A shell's centre is the mean energy of the middle 80% of its filled states, over all its element's atoms, and its marks are the means around their 10% and 90% points. Its count includes its share of the bonds, so a formally empty shell has one too.", "Energies are from the Fermi level, and states are counted down to −12 eV, or −17 for Sc 3d, Te 5s and Te 5p. A shell may have gaps between its marks, so its centre is a mean and needn't be a level. Weight in a distant band can pull a mark far out, and the centre too.", "Densities of states are of both spins, and are converged to about 5%, except beside narrow peaks and in dips. Those at the Fermi level are averaged over about 0.1 eV, so beside a steep edge they take in its tail.", "The rest of the states lies in shells that aren't named, such as most elements' outer s, or in no orbital, as between the atoms. Most metals' empty p shells aren't projected on, so their neighbours' counts and shares take in part of that weight.", "The d shell of Sc is wide enough to take in part of the neighbours' states, so its weight in the filled states and at the Fermi level can be too high.", "These states are calculated without spin–orbit coupling, which would split Te 5p."], "caution": "The crystal's structure or ground state is in some doubt; see the notes after the results.", "structure": {"cell": {"a": 5.546, "b": 6.063, "c": 8.085, "beta": 109.8}, "sites": [["Sc", "2e", 0.1594, 0.25, 0.0958], ["Sc", "2e", 0.7105, 0.25, 0.6199], ["Sc", "4f", 0.3095, 0.5007, 0.8077], ["Co", "2e", 0.6991, 0.25, 0.9257], ["Te", "2e", 0.1496, 0.25, 0.4582]], "relaxed_in": "r²SCAN", "starting_structure": "a calculated one from the Alexandria database"}, "values": {"filled_shells": {"Sc 3d": {"electrons_per_atom": 2.0, "centre_eV": -1.45, "lower_mark_eV": -4.0, "upper_mark_eV": -0.2}, "Co 3d": {"electrons_per_atom": 7.9, "centre_eV": -1.8, "lower_mark_eV": -2.2, "upper_mark_eV": -1.2}, "Te 5s": {"electrons_per_atom": 1.7, "centre_eV": -12.76, "lower_mark_eV": -13.3, "upper_mark_eV": -10.5}, "Te 5p": {"electrons_per_atom": 4.6, "centre_eV": -4.53, "lower_mark_eV": -5.8, "upper_mark_eV": -2.7}}, "states_at_the_fermi_level_per_eV_per_atom": 0.53, "mean_states_per_eV_per_atom_in_ranges_from_the_fermi_level": {"−1.5 to 0 eV": 0.79, "−0.3 to 0 eV": 0.78, "0 to 0.3 eV": 0.62, "0 to 1.5 eV": 1.02}, "shares_at_the_fermi_level_percent": {"Sc 3d": 76, "Co 3d": 7, "Te 5p": 1, "the rest": 15}, "states_at_the_fermi_level_per_eV_per_atom_of_its_element": {"Sc 3d": 0.61, "Co 3d": 0.23, "Te 5s": 0.01, "Te 5p": 0.041}}, "ground_state": {"method": "r²SCAN", "program": "our DFT code", "energy_above_hull_meV_per_atom": 61, "magnetic_order": "antiferromagnetic", "kind_of_order_is_decided_in_this_method": false}, "notes_on_the_results": {"notes": ["Within 1.5 eV of the Fermi level the density of states, per eV and atom and averaged over about 0.1 eV, is highest (1.61) at +1.45 eV. Within 1.5 eV of the Fermi level it is lowest (0.52) at −0.05 eV.", "The remaining notes are on the crystal's structure and ground state.", "The magnetic order is undecided, since the lowest states are too close to rank with confidence. Only some starts reach its moments, and DFT often gives such a metal moments that the real one lacks, so this one's may not be real."]}, "run_times": {"this_property": ["Our DFT code, r²SCAN single point with density of states (12 atoms, 210 k-points, 1,287-point k-mesh for the density of states, spin-polarised): 5.8 min on 16 vCPUs (AMD EPYC)."]}}